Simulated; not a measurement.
{"formula": "SrPt3Al2", "space_group": "P6/mmm", "property": "surface energy and work function", "of": {"face": "(1 1 -2 1)", "termination": "half a plane of Pt, with SrPt2Al2 at 1.15 Å beneath it as cut"}, "method": {"name": "r²SCAN on a slab", "program": "dft", "known_error": "In our r²SCAN tests, work functions were 0.2 eV too low on average and up to 0.7 (37 faces of 16 crystals), and five elements' mean surface energies within 21% of measurement; compounds' are untested."}, "notes": ["The surface stress is rough: in our test on one face of a metal, it went from 0.8 to 1.9 N/m with the mesh and the thickness.", "The cut leaves half of one plane on each side, and a face that ends in a whole plane can have very different values.", "The slab is bare and stoichiometric. A learned potential (PET-OMat) chose its cut and starting positions, from which r²SCAN relaxed it. A reconstruction may have been missed, and no other thickness was tried.", "The values leave out spin–orbit coupling."], "structure": {"cell": {"a": 5.69, "c": 3.902}, "sites": [["Sr", "1a", 0, 0, 0], ["Pt", "3g", 0.5, 0, 0.5], ["Al", "2c", "1/3", "2/3", 0]], "relaxed_in": "r²SCAN", "starting_structure": "a measured one from the Crystallography Open Database", "slab": {"atoms": 60, "thickness_A": 11.5, "surface_cell": {"a": 6.9, "b": 13.8, "gamma": 88.8}}}, "values": {"surface_energy_J_per_m2": 1.38, "work_function_eV": 3.96, "tensile_surface_stress_averaged_over_directions_N_per_m": 1.5, "outer_atoms_move_out_from_slab_middle_A": {"Pt": -0.44}}, "ground_state": {"method": "r²SCAN", "program": "dft", "energy_above_hull_meV_per_atom": 0, "magnetic_order": "none"}, "notes_on_the_results": {"notes": ["The cut breaks 16.8 Sr–Pt (3.45 Å), 12.6 Pt–Al (2.55 Å), 8.4 Pt–Pt (2.85 Å), 8.4 Sr–Al (3.29 Å) and 2.1 Sr–Sr (3.90 Å) bonds per nm², for the two new faces together.", "Another cut of this face gives 1.39 J/m², as the mean of its two sides."]}, "run_times": {"this_property": ["The learned potential PET-OMat, first guess at the structure, which DFT may not use (6 atoms): 11 s on 4 vCPUs (AMD EPYC).", "The learned potential PET-OMat, screening and relaxations of candidate slabs, 4 runs (at most 112 atoms): from 25 s (1 face) to 2.1 min (11 faces) on 16 vCPUs, summing to 3.5 min.", "r²SCAN relaxation in a fixed cell, 6 runs (cell with vacuum): from 21 s (18 atoms, 70 k-points, 5 steps) to 1.7 min (60 atoms, 18 k-points, 5 steps) on 16 vCPUs (AMD EPYC), summing to 6.2 min.", "r²SCAN single point, 9 runs: from 20 s (12 atoms, 896 k-points) to 2.6 min (48 atoms, 60 k-points, cell with vacuum) on 16 vCPUs (AMD EPYC), summing to 11 min.", "r²SCAN single point, 3 runs (6 atoms): from 13 s (1,700 k-points) to 45 s (1,960 k-points) on 4 vCPUs (AMD EPYC), summing to 97 s.", "Together these used 5.6 vCPU-hours.", "These runs were for 6 cuts of its faces together."]}}